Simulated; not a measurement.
{"formula": "PdPtB", "space_group": "Pmn2_1", "property": "optical response and colour of a metal", "method": {"name": "r²SCAN", "program": "dft", "known_error": "In our tests on 21 metals, its reflectance near 633 nm missed the measured one by 4 percentage points in the median, but by 19 to 28 in copper, TiN and AuAl₂, and in an earlier test by 38 in VN."}, "notes": ["The spectrum is that of independent particles, without local fields or spin–orbit coupling. The free electrons' damping isn't calculated, but taken as 0.1 eV. The transitions between bands are smeared by 0.1 eV, and their lifetimes, which would smooth peaks and dips, are left out.", "A reflectance is a flat surface's at normal incidence, and the colour is that of its mirror reflection in daylight. They and ε are means over polarisations. The film is free-standing and has that mean ε, and the sunlight is AM1.5G. The sphere is far smaller than the wavelength, and a value for a range is a mean over photon energy.", "The lowest plasmon is taken as the first energy at which ε₁ rises through zero with an ε₂ under 2, or under 5 if that zero is sharp. The strongest peak of energy loss can lie far higher. Over 8 eV ε₁ often grazes zero, so the plasmon can be many eV wide, and another zero could have counted. Its energy hasn't been tested against measurement."], "structure": {"cell": {"a": 3.218, "b": 4.431, "c": 5.448}, "sites": [["Pd", "2a", 0, 0.0033, 0], ["Pt", "2a", 0, 0.495, 0.3231], ["B", "2a", 0, 0.7316, 0.6616]], "relaxed_in": "r²SCAN", "starting_structure": "a calculated one from the Open Quantum Materials Database"}, "values": {"unscreened_plasma_energy_of_free_electrons_eV": 5.64, "least_unscreened_plasma_energy_over_polarisations_eV": 4.39, "polarisation_of_plasmon_and_onset": "along c", "lowest_plasmon_eV": 21.76, "interband_onset_eV": null, "reflectance_percent": {"450 nm": 46, "550 nm": 50, "633 nm": 48, "650 nm": 48}, "permittivity_at_633_nm": {"ε1": 6.9, "ε2": 18}, "interband_ε2": {"0.5 eV": 13, "0.75 eV": 14, "1 eV": 12, "1.25 eV": 9.4, "1.5 eV": 11, "2 eV": 17, "3 eV": 11, "5 eV": 11}, "colour_CIELAB": {"L*": 75, "a*": -2, "b*": 3, "C*": 4}, "sunlight_absorbed_by_an_opaque_piece_percent": 47, "daylight_through_a_10_nm_film_percent": 25, "width_of_hyperbolic_range_eV": 0.07, "absorption_of_a_small_sphere_in_water_um2_per_um3": {"400 to 700 nm": 15, "700 to 1350 nm": 7.3}, "mean_interband_ε2_from_800_to_2500_nm": 12}, "ground_state": {"method": "r²SCAN", "program": "dft", "energy_above_hull_meV_per_atom": 9, "magnetic_order": "none"}, "notes_on_the_results": {"notes": ["The free electrons' plasma energy is 5.64 eV (4.4 along a, 5.6 along b and 6.7 along c). The plasmon is given for light polarised along c, where the crystal conducts best. That polarisation's ε₁ first rises through zero at 2.02 eV, but with an ε₂ of 13 that is too damped to count as a plasmon. The lowest zero that is sharp, or has little loss, is the plasmon at 21.76 eV.", "Up to 8 eV, the mean ε₂ of the transitions between bands has local peaks of 14 at 0.7 eV and 19 at 2.2 eV. For light polarised along c, the ε₂ of the transitions between bands is already over 1 at 0.3 eV, the lowest energy that is looked at, so no onset is given. A clear window, in which it stays under 1 just above the plasmon, is looked for only where the plasmon lies under 5 eV.", "At 633 nm, by axis, ε is 13 + 22i along a, 8.8 + 19i along b and −0.72 + 12i along c. Depending on the polarisation, it reflects 50% along a, 48% along b and 47% along c, a contrast of 3 points.", "Between 0.5 and 5 eV, a small sphere of it in water absorbs with its most prominent peak at 1.12 eV, where its cross-section for each volume is 10 μm² per μm³ and ε is −3.6 + 6.3i for the polarisation that absorbs most. By 5 eV that cross-section has risen further, to 42. The sphere's plasmon needs ε₁ near −3.5 and a small ε₂.", "From 1.29 eV to 1.36 eV the crystal is hyperbolic: ε₁ is negative for one polarisation and positive for another, and in both larger in size than ε₂. The loss matters least at 1.31 eV, where ε is 9.5 + 8.7i along a, 5.0 + 7.4i along b and −17 + 16i along c. Its lower end is set by the positive ε₁, and just beyond it ε is 8.4 + 8.6i along a. Its upper end is set by the negative ε₁, and just beyond it ε is −14 + 15i along c.", "The remaining notes are on the crystal's structure and ground state.", "The crystal lies 9 meV per atom above another structure of this formula, one from Alexandria in space group Pmn2_1 too but with its atoms arranged differently."]}, "run_times": {"this_property": ["r²SCAN single point with independent-particle optics (6 atoms, 756 k-points, 378-point k-mesh for the optics, 86 bands, k·p interpolation between the k-points): 74 s on 4 vCPUs (AMD EPYC)."]}}